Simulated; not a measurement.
{"formula": "Y2CdS4", "space_group": "Fd-3m", "property": "relaxed structure and formation energy", "method": {"name": "r²SCAN+rVV10", "program": "dft", "known_error": "On compounds with a large volume per atom in our tests, it missed measured formation enthalpies by 0.06 eV per atom and volumes by 1.7% on average. Its competing phases and elements may have used any of our builds. Put on one zero, their energies agreed within 0.13 meV per atom in nine of ten, but about one magnetic run in fifty ended in another state."}, "notes": ["A learned potential took the relaxation's first steps, and DFT finished it. No distortion of lower symmetry was looked for, except any that an order of spins or orbitals brings, so the crystal may be unstable against one.", "The hull is built from a list of measured and predicted phases of these elements, in the same method. Most of those were relaxed by a learned potential and then loosely by DFT, which in a few left the potential's cell as it was.", "In our tests the cohesive energies of 22 transition metals missed by 0.4 eV per atom on average, and a compound carries its elements' errors in proportion.", "The gap in r²SCAN+rVV10 is typically 20 to 30% too narrow, by our tests."], "caution": "Some of these results are doubtful; see the notes after them.", "values": {"formation_energy_eV_per_atom": -1.952, "energy_above_hull_meV_per_atom": 6, "cohesive_energy_eV_per_atom": 5.14, "band_gap_eV": 1.54, "gap_is_direct": true, "least_direct_gap_eV": 1.54, "density_g_per_cm3": 3.95, "volume_Å3_per_atom": 25.13, "magnetic_order": "none", "dimensions_of_bonding": 3, "is_polar": false, "nearest_neighbours_Å": {"Cd–S": 2.55, "Y–S": 2.73}, "neighbours": {"Y": "6 S at 2.73 Å [YS₆ octahedron, angles 87 to 93°]", "Cd": "4 S at 2.55 Å [CdS₄ tetrahedron]", "S": "1 Cd at 2.55 Å and 3 Y at 2.73 Å"}, "shortest_distances_of_other_pairs_Å": {"Y–Y": 3.96}, "lowest_mixture_of_other_formulas": [{"formula": "Y2S3", "space_group": "Pnma", "share_of_atoms": 0.714, "formation_energy_eV_per_atom": -2.427, "structure_is_from": "the Materials Project"}, {"formula": "CdS", "space_group": "P6_3mc", "share_of_atoms": 0.286, "formation_energy_eV_per_atom": -0.786, "structure_is_from": "the Materials Project"}], "energy_above_that_mixture_meV_per_atom": 6}, "measured": ["Measured: density 3.94 g/cm³ (spinel, X-ray density)."], "structure": {"origin_choice": 2, "cell": {"a": 11.206}, "sites": [["Y", "16c", 0, 0, 0], ["Cd", "8b", 0.375, 0.375, 0.375], ["S", "32e", 0.2434, 0.2434, 0.2434]], "relaxed_in": "r²SCAN+rVV10", "before_relaxation": {"source": "a calculated one from the Materials Project", "space_group": "Fd-3m", "origin_choice": 2, "cell": {"a": 11.255}, "sites": [["Y", "16c", 0, 0, 0], ["Cd", "8b", 0.375, 0.375, 0.375], ["S", "32e", 0.243, 0.243, 0.243]]}}, "notes_on_the_results": {"notes": ["Through its 6 S, Y shares edges with 6 Y, and corners with 6 Cd. Through its 4 S, Cd shares corners with 12 Y.", "The formation energy is relative to hcp Y (ferromagnetic in r²SCAN+rVV10, unlike the real metal; the moments lower that metal by about 40 meV per Y atom), hcp Cd and orthorhombic S₈.", "The Y₂S₃ in the mixture lies 10 meV per atom below a measured form, which is in space group P2_1/m (COD 4030479).", "Learned potentials relaxed some other structures of this formula and put them higher, and DFT didn't calculate them, so one may still be lower. The nearest is in space group Pnma, and is estimated to lie about 25 meV per atom higher.", "The relaxed crystal is itself among the listed phases, one from the Materials Project, and the Materials Project or the COD lists a sample in its space group.", "No moments survive from a start with parallel spins.", "The band gap is direct, at Γ."]}, "run_times": {"relaxation_and_ground_state": ["r²SCAN+rVV10 single point, 2 runs (14 atoms): 6 s (3×3×3 k-mesh, spin-polarised) and 11 s (5×5×5 k-mesh) on 4 vCPUs (AMD EPYC).", "r²SCAN+rVV10 relaxation (14 atoms, 3×3×3 k-mesh, 5 steps): 10 s on 4 vCPUs (AMD EPYC).", "r²SCAN+rVV10 single point with band energies, 2 runs (14 atoms, 3×3×3 k-mesh): 8 s (bands at 20 k-points) and 9 s (bands at 2 k-points) on 4 vCPUs (AMD EPYC).", "Together these used 2.9 vCPU-minutes."]}}